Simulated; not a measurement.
{"formula": "Sc2O2Te", "space_group": "I4/mmm", "property": "large polarons", "method": {"name": "r²SCAN, by Fröhlich's model and Feynman's solution of it, from the band masses, the Born charges and the vibrations at Γ", "program": "dft", "known_error": "In our tests on six simple semiconductors and halides, the electrons' coupling lay within 20% of the value that follows from measurements in five (listed by Devreese, arXiv:cond-mat/0004497) and was half of it in CuCl (whose measured phonon we took from memory), and holes, edges of d or f bands and compounds of Pb, Bi or Po weren't tested."}, "notes": ["Spin–orbit coupling is left out. Where an edge is made of the levels of Te, other than s levels, it can change that carrier's mass severalfold, and the other values change with the mass.", "Masses are in electron masses, at the polar phonons' energy from each band edge, and α is the Fröhlich coupling. The model leaves out short-range forces, which can trap a carrier whatever its α.", "Here k is in the reciprocal vectors of the cell that is given."], "caution": "Some of these results are doubtful; see the notes after them.", "values": {"electron_frohlich_coupling": 2.85, "electron_polaron_binding_meV": 104, "electron_polaron_mass_m_e": null, "hole_frohlich_coupling": 1.68, "hole_polaron_binding_meV": 60, "hole_polaron_mass_m_e": 0.66, "mean_longitudinal_polar_phonon_meV": 34}, "structure": {"cell": {"a": 3.712, "c": 11.776}, "sites": [["Sc", "4e", 0, 0, 0.3325], ["O", "4d", 0, 0.5, 0.25], ["Te", "2a", 0, 0, 0]], "relaxed_in": "r²SCAN", "starting_structure": "a calculated one from the Alexandria database"}, "ground_state": {"method": "r²SCAN", "program": "dft", "energy_above_hull_meV_per_atom": 47, "magnetic_order": "none"}, "notes_on_the_results": {"notes": ["ε∞ is 8.58 and ε₀ is 54.0, and 1/ε∞ − 1/ε₀, as a mean over directions, is 0.0970. The longitudinal polar modes that screen most lie between 11 and 73 meV. One mean stands for them only roughly.", "Electrons, at the zone-boundary point k = (0.5, 0.5, 0): the conductivity mass is 1.5, and α uses ⟨√m⟩² = 1.9. Summed over the polar modes, α is 2.85, and with a mean phonon of 35 meV the length √(ħ/2mω) is 7.6 Å. The polaron is bound by 104 meV, and its mass is 3.4. With the band's anisotropy, the coupling adds to the polaron's mass, to first order, as α = 3.69 would in a round band. By direction and band, the masses run from about 1.1 to 16 or more, so one mass stands for them only roughly. The band is no ellipsoid, and by a rough estimate its warping could change the polaron's mass by over a fifth. So the polaron's mass counts as no value.", "Holes, at a point near k = (0.44, 0, 0): the conductivity mass is 0.40, and α uses ⟨√m⟩² = 0.64. Summed over the polar modes, α is 1.68, and with a mean phonon of 35 meV the length √(ħ/2mω) is 13.0 Å. The polaron is bound by 60.4 meV, and its mass is 0.66. With the band's anisotropy, the coupling adds to the polaron's mass, to first order, as α = 2.64 would in a round band. By direction and band, the masses run from about 0.15 to 4.7 or more, so one mass stands for them only roughly.", "Each band within 0.12 eV of an edge is calculated out to 0.4 Å⁻¹ from it, and interpolated smoothly between the calculated directions. The conductivity mass is from the carriers' mean squared speed in those bands, by Boltzmann's weights. Their kT is set to two fifths of the phonons' energy, so that a parabolic band's current would be carried at that energy.", "For the coupling and the range of masses, a band is taken as a parabola in each direction, which understates α and the polaron's mass where it flattens further out. Where it doesn't reach the phonons' energy, the parabola is fitted where it comes nearest to that, and is rough. In the coupling, a split-off band counts by its Boltzmann factor at 300 K, or is left out if it's over 0.04 eV away and flat in some direction. A polaron's mass is the conductivity mass times the factor that Feynman's whole solution gives for the ellipsoid that best fits its band.", "With so narrow a calculated gap, ε∞ and a light band's mass can be far off, and the polarons' values with them.", "The remaining notes are on the crystal's structure and ground state.", "Learned potentials relaxed some other structures of this formula and put them higher, and DFT didn't calculate them, so one may still be lower.", "In r²SCAN, a gap as narrow as this crystal's is often half the real one, or less."]}, "run_times": {"this_property": ["r²SCAN DFPT Γ-point phonons, permittivity and Born charges with their ground state (5 atoms, 200 k-points, 11×11×11 k-mesh for the density and further k-points of its own for the field's response): 2.1 min on 4 vCPUs (Intel Xeon).", "r²SCAN DFPT Γ-point phonons with their ground state (5 atoms, 800 k-points): 15 s on 16 vCPUs (AMD EPYC).", "r²SCAN single point with band energies, 4 runs (5 atoms, 288 k-points): from 5 s (bands at 10 k-points) to 11 s (bands at 42 k-points) on 4 vCPUs (Intel Xeon), summing to 30 s.", "r²SCAN single point with band energies (5 atoms, 288 k-points, bands at 169 k-points): 10 s on 4 vCPUs (Intel Xeon).", "Together these used 15 vCPU-minutes."]}}